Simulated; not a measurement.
{"formula": "TiNbWZn", "space_group": "P4mm", "property": "relaxed structure and formation energy", "method": {"name": "r²SCAN", "program": "dft", "known_error": "On alloys and other crystals with few anions or none in our tests, it missed measured formation enthalpies by 0.05 eV per atom and volumes by 1.5% on average. Its competing phases and elements may have used any of our builds. Put on one zero, their energies agreed within 0.13 meV per atom in nine of ten, but about one magnetic run in fifty ended in another state."}, "notes": ["A learned potential took the relaxation's first steps, and DFT finished it. No distortion of lower symmetry was looked for, except any that an order of spins or orbitals brings, so the crystal may be unstable against one.", "The values with spin–orbit coupling rest on a further run, with no atom moved. All the others leave it out.", "The hull is built from a list of measured and predicted phases of these elements, in the same method. Most of those were relaxed by a learned potential and then loosely by DFT, which in a few left the potential's cell as it was.", "In our tests the cohesive energies of 22 transition metals missed by 0.4 eV per atom on average, and a compound carries its elements' errors in proportion.", "The states at the Fermi level are averaged over about 0.1 eV.", "Our list of phases has no other structure of this formula, so none was compared."], "structure": {"cell": {"a": 3.263, "c": 6.053}, "sites": [["Ti", "1a", 0, 0, 0], ["Nb", "1a", 0, 0, 0.4901], ["W", "1b", 0.5, 0.5, 0.2474], ["Zn", "1b", 0.5, 0.5, 0.7557]], "relaxed_in": "r²SCAN", "before_relaxation": {"source": "a calculated one from the Alexandria database", "space_group": "P4mm", "cell": {"a": 3.277, "c": 6.103}, "sites": [["Ti", "1a", 0, 0, 0], ["Nb", "1a", 0, 0, 0.4914], ["W", "1b", 0.5, 0.5, 0.2464], ["Zn", "1b", 0.5, 0.5, 0.7564]]}}, "values": {"formation_energy_eV_per_atom": -0.093, "energy_above_hull_meV_per_atom": 68, "cohesive_energy_eV_per_atom": 5.23, "band_gap_eV": 0.0, "states_at_fermi_level_per_eV_per_atom": 0.87, "unenhanced_sommerfeld_coefficient_mJ_per_K2_per_mol_of_atoms": 2.06, "density_g_per_cm3": 10.05, "volume_Å3_per_atom": 16.11, "magnetic_order": "none", "formation_energy_with_spin_orbit_eV_per_atom": -0.084, "band_gap_with_spin_orbit_eV": 0.0, "states_at_fermi_level_with_spin_orbit_per_eV_per_atom": 0.86, "dimensions_of_bonding": 3, "is_polar": true, "nearest_neighbours_Å": {"Nb–W": 2.74, "Ti–Zn": 2.74}, "neighbours": {"Ti": "4 Zn at 2.74 Å, 4 W at 2.75 Å, 2 Nb at 2.97 and 3.09 Å and 4 Ti at 3.26 Å", "Nb": "4 W at 2.74 Å, 4 Zn at 2.81 Å, 2 Ti at 2.97 and 3.09 Å and 4 Nb at 3.26 Å", "W": "4 Nb at 2.74 Å, 4 Ti at 2.75 Å, 2 Zn at 2.98 and 3.08 Å and 4 W at 3.26 Å", "Zn": "4 Ti at 2.74 Å, 4 Nb at 2.81 Å, 2 W at 2.98 and 3.08 Å and 4 Zn at 3.26 Å"}, "lowest_mixture_of_other_formulas": [{"formula": "NbW", "space_group": "Fd-3m", "share_of_atoms": 0.5, "formation_energy_eV_per_atom": -0.058, "structure_is_from": "OQMD"}, {"formula": "TiZn", "space_group": "P4/mmm", "share_of_atoms": 0.5, "formation_energy_eV_per_atom": -0.263, "structure_is_by_analogy": true}], "energy_above_that_mixture_meV_per_atom": 68}, "notes_on_the_results": {"notes": ["The formation energy is relative to ω-Ti (lower in r²SCAN than its usual form), bcc Nb, bcc W and hcp Zn.", "No lower state came from starting with parallel or opposed spins."]}, "run_times": {"relaxation_and_ground_state": ["The learned potential PET-MAD, first guess at the structure, which DFT may not use (4 atoms): 12 s on 4 vCPUs (AMD EPYC).", "r²SCAN single point, 10 runs: from 5 s (4 atoms, 486 k-points, light settings) to 27 s (8 atoms, 256 k-points, spin-polarised, light settings) on 4 vCPUs (AMD EPYC), summing to 2.2 min.", "r²SCAN relaxation (4 atoms, 576 k-points, 4 steps): 12 s on 4 vCPUs (AMD EPYC).", "r²SCAN relaxation (4 atoms, 3,200 k-points, 6 steps): 15 s on 16 vCPUs (AMD EPYC).", "r²SCAN single point with band energies (4 atoms, 648 k-points, bands at 306 k-points): 13 s on 4 vCPUs (AMD EPYC).", "r²SCAN single point with density of states (4 atoms, 2,250 k-points): 17 s on 4 vCPUs (AMD EPYC).", "r²SCAN+SOC single point with density of states (4 atoms, 2,250 k-points): 17 s on 16 vCPUs (AMD EPYC).", "Together these used 21 vCPU-minutes."]}}